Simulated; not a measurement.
{"formula": "CaPb4Se5", "space_group": "I4/mmm", "property": "band gap", "method": {"name": "HSE06, without phonons or spin–orbit coupling, but for the values that name the coupling", "program": "dft", "known_error": "In our tests on 56 compounds of Tl, Pb or Bi, HSE06 without spin–orbit coupling missed the measured gap by 0.5 eV on average, and was usually too wide."}, "notes": ["HSE06's band edges were sought on its k-mesh, at points where the ground state's bands lie at or near their edges, and where its own levels pointed to a narrower gap. So a place that symmetry doesn't fix is usually taken from those bands, and is only rough.", "The change that spin–orbit coupling makes to the gap is from HSE06 made self-consistent with it.", "The gap with the coupling is the one to compare with measurement.", "In our tests on 16 gaps under 4 eV, HSE06 with the coupling was 0.2 eV narrower than measured on average, and it can be 1 eV narrower in an ionic crystal.", "Coordinates of k are in the reciprocal axes of the conventional cell.", "The remaining notes are on the crystal's structure and ground state.", "The ground state's two gaps alone don't show whether spin–orbit coupling has inverted the bands."], "structure": {"cell": {"a": 4.316, "c": 30.54}, "sites": [["Ca", "2a", 0, 0, 0], ["Pb", "4e", 0, 0, 0.1997], ["Pb", "4e", 0, 0, 0.4011], ["Se", "2b", 0, 0, 0.5], ["Se", "4e", 0, 0, 0.097], ["Se", "4e", 0, 0, 0.2995]], "relaxed_in": "r²SCAN+rVV10", "starting_structure": "a calculated one from the Alexandria database"}, "values": {"band_gap_eV": 1.09, "gap_type": "indirect", "valence_top_at": "near k = (0.47, 0, 0)", "conduction_bottom_at": "zone-boundary point k = (0.5, 0, 0.5)", "least_direct_gap_eV": 1.14, "least_direct_gap_at": "near k = (0.49, 0, 0.36)", "band_gap_with_spin_orbit_eV": 0.51, "gap_type_with_spin_orbit": "direct, or nearly so", "least_direct_gap_with_spin_orbit_eV": 0.51}, "ground_state": {"method": "r²SCAN+rVV10", "program": "dft", "energy_above_hull_meV_per_atom": 9, "band_gap_eV": 0.93, "band_gap_with_spin_orbit_eV": 0.37, "magnetic_order": "none"}, "notes_on_the_results": {"notes": ["At their nearest, the two edges' k-points lie 0.11 Å⁻¹ apart."]}, "run_times": {"this_property": ["HSE06 single point with band energies, 2 runs (10 atoms): 10 s (25 k-points, bands at 3 k-points) and 15 s (49 k-points, bands at 4 k-points) on 16 vCPUs (AMD EPYC).", "HSE06+SOC single point with band energies (10 atoms, 49 k-points, bands at 3 k-points): 3.5 min on 32 vCPUs (Intel Xeon).", "Together these used 2.0 vCPU-hours."]}}